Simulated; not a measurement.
{"formula": "BaSrAg2", "space_group": "Fm-3m", "property": "optical response and colour of a metal", "method": {"name": "r²SCAN", "program": "dft", "known_error": "In our tests on 21 metals, its reflectance near 633 nm missed the measured one by 4 percentage points in the median, but by 19 to 28 in copper, TiN and AuAl₂, and in an earlier test by 38 in VN."}, "notes": ["The spectrum is that of independent particles, without local fields or spin–orbit coupling. The free electrons' damping isn't calculated, but taken as 0.1 eV. The transitions between bands are smeared by 0.1 eV, and their lifetimes, which would smooth peaks and dips, are left out.", "A reflectance is a flat surface's at normal incidence, and the colour is that of its mirror reflection in daylight. They and ε are means over polarisations. The film is free-standing and has that mean ε, and the sunlight is AM1.5G. The sphere is far smaller than the wavelength, and a value for a range is a mean over photon energy. The dip is the lowest clear local minimum from 390 to 750 nm, and its place is only rough.", "r²SCAN puts the filled d bands of Ag too high, so any transitions from them begin too low, in a true metal by some tenths of an eV.", "The lowest plasmon is taken as the first energy at which ε₁ rises through zero with an ε₂ under 2, or under 5 if that zero is sharp. The strongest peak of energy loss can lie far higher."], "structure": {"cell": {"a": 7.994}, "sites": [["Ba", "4a", 0, 0, 0], ["Sr", "4b", 0.5, 0.5, 0.5], ["Ag", "8c", 0.25, 0.25, 0.25]], "relaxed_in": "r²SCAN", "starting_structure": "a calculated one from the Alexandria database"}, "values": {"unscreened_plasma_energy_of_free_electrons_eV": 4.3, "lowest_plasmon_eV": 6.87, "interband_onset_eV": null, "reflectance_percent": {"450 nm": 53, "550 nm": 33, "633 nm": 31, "650 nm": 30}, "permittivity_at_633_nm": {"ε1": 2.6, "ε2": 7.1}, "dip_in_reflectance": {"wavelength_nm": 670, "reflectance_percent": 30}, "interband_ε2": {"0.5 eV": 78, "0.75 eV": 16, "1 eV": 6.7, "1.25 eV": 4.3, "1.5 eV": 4.5, "2 eV": 7.2, "3 eV": 7.8, "5 eV": 3.6}, "colour_CIELAB": {"L*": 66, "a*": 3, "b*": -18, "C*": 19}, "sunlight_absorbed_by_an_opaque_piece_percent": 46, "daylight_through_a_10_nm_film_percent": 44, "absorption_of_a_small_sphere_in_water_um2_per_um3": {"400 to 700 nm": 22, "700 to 1350 nm": 17}, "mean_interband_ε2_from_800_to_2500_nm": 15}, "ground_state": {"method": "r²SCAN", "program": "dft", "energy_above_hull_meV_per_atom": 54, "magnetic_order": "none"}, "notes_on_the_results": {"notes": ["The mean ε₁ first rises through zero at 1.71 eV, but with an ε₂ of 5.6 that is too damped to count as a plasmon. The lowest zero that is sharp, or has little loss, is the plasmon at 6.87 eV.", "Up to 8 eV, the mean ε₂ of the transitions between bands has local peaks of 82 at 0.5 eV, 14 at 2.6 eV, 3.8 at 5.3 eV and 2.3 at 7.4 eV. It is already over 1 at 0.3 eV, the lowest energy that is looked at, so no onset is given. A clear window, in which it stays under 1 just above the plasmon, is looked for only where the plasmon lies under 5 eV.", "Between 0.5 and 5 eV, a small sphere of it in water absorbs with its most prominent peak at 3.76 eV, where its cross-section for each volume is 105 μm² per μm³ and ε is −2.1 + 3.2i. The sphere's plasmon needs ε₁ near −3.5 and a small ε₂.", "The remaining notes are on the crystal's structure and ground state.", "Another structure of this formula, one from Alexandria in space group Amm2, lies 45 meV per atom below the crystal."]}, "run_times": {"this_property": ["r²SCAN single point with independent-particle optics (4 atoms, 8×8×8 k-mesh, 75 bands, k·p interpolation between the k-points): 29 s on 4 vCPUs (Intel Xeon)."]}}